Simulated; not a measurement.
{"formula": "FrPu2F8", "space_group": "C2/m", "property": "relaxed structure and formation energy", "method": {"name": "r²SCAN+U (U = 1 eV on Pu)", "program": "dft", "known_error": "On 18 oxides and halides of Np and Pu in our tests, each left out of the fit of its elements' energies, it missed measured formation enthalpies by 0.04 eV per atom on average, but, partly against estimated enthalpies, it put some halides 0.05 to 0.27 too low."}, "notes": ["DFT took every step of the relaxation. No distortion of lower symmetry was looked for, except any that an order of spins or orbitals brings, so the crystal may be unstable against one.", "The values with spin–orbit coupling rest on a further run, with no atom moved and the spins started along c. All the others leave it out.", "The hull is built from a list of measured and predicted phases of these elements, in the same method. Most of those were relaxed by a learned potential and then loosely by DFT, which in a few left the potential's cell as it was.", "The energies of the metals with a U, and of O₂, F₂ and Cl₂, each have a shift that is fitted to measured formation enthalpies.", "The density takes Pu's mass number as 244.", "A label such as F1 counts that element's sites, in the structure's order.", "The formation energy is relative to bcc Fr (a calculated form, as the solid has never been made), Pu's fitted energy and F₂'s fitted energy.", "Our list of phases has no other structure of this formula, so none was compared.", "Nearly all the compounds of Fr from which the hull is built are copies of like elements' compounds, so a missing competing phase is likelier than usual.", "The moments on plutonium are the spins alone, without the orbital moment, which opposes the spin and is usually as large or larger. The real moments on plutonium, and their order, may be quite different, or they may vanish. With five 5f electrons plutonium's real moment is about 1 μB at most, and with six it is zero, so a larger spin here doesn't mean a larger real moment.", "Francium and plutonium have no stable isotopes, so this crystal is radioactive.", "The formation energy isn't corrected for spin–orbit coupling.", "In our tests on NpO₂ and PuO₂, the gap in r²SCAN+U was 0.9 to 1.4 eV too narrow (against the measured gaps in McCleskey et al., J. Appl. Phys. 113, 013515, 2013).", "r²SCAN+U can choose the wrong magnetic order, or give one to a crystal that really has none."], "caution": "Some of these results are doubtful; see the notes after them.", "structure": {"cell": {"a": 7.171, "b": 11.412, "c": 4.535, "beta": 95.24}, "sites": [["Fr", "2a", 0, 0, 0], ["Pu", "4h", 0, 0.3274, 0.5], ["F", "4g", 0, 0.2799, 0], ["F", "4i", 0.4093, 0, 0.2572], ["F", "8j", 0.1881, 0.1532, 0.5581]], "relaxed_in": "r²SCAN+U (U = 1 eV on Pu)", "before_relaxation": {"source": "a guess, made by putting other elements into another crystal's structure, with its cell estimated from like compounds, by learned potentials and a fit to DFT's volumes", "space_group": "C2/m", "cell": {"a": 7.151, "b": 11.372, "c": 4.506, "beta": 95.64}, "sites": [["Fr", "2a", 0, 0, 0], ["Pu", "4h", 0, 0.3267, 0.5], ["F", "4g", 0, 0.2837, 0], ["F", "4i", 0.4007, 0, 0.2583], ["F", "8j", 0.1869, 0.1528, 0.5698]]}}, "values": {"formation_energy_eV_per_atom": -3.879, "energy_above_hull_meV_per_atom": 0, "band_gap_eV": 0.05, "gap_is_direct": false, "least_direct_gap_eV": 0.11, "density_g_per_cm3": 7.76, "volume_Å3_per_atom": 16.8, "magnetic_order": "ferromagnetic", "kind_of_order_is_decided_in_this_method": false, "net_moment_μB_per_formula_unit": 9.0, "band_gap_with_spin_orbit_eV": 0.05, "dimensions_of_bonding": 3, "is_polar": false, "nearest_neighbours_Å": {"Pu–F": 2.29, "Fr–F": 3.06}, "neighbours": {"Fr": "12 F (6 at 3.06, 2 at 3.19 and 4 at 3.26 Å) [distorted FrF₁₂ cuboctahedron]", "Pu": "8 F at 2.29 to 2.40 Å", "F1": "2 Pu at 2.33 Å (153° apart) and 1 Fr at 3.19 Å", "F2": "2 Pu at 2.32 Å (116° apart) and 1 Fr at 3.06 Å", "F3": "2 Pu at 2.29 and 2.40 Å (117° apart) and 2 Fr at 3.06 and 3.26 Å"}, "shortest_distances_of_other_pairs_Å": {"Pu–Pu": 3.94}, "lowest_mixture_of_other_formulas": [{"formula": "Fr2Pu6F25", "space_group": "P6/mmm", "share_of_atoms": 0.375, "formation_energy_eV_per_atom": -3.88, "structure_is_by_analogy": true}, {"formula": "PuF3", "space_group": "P6_3cm", "share_of_atoms": 0.318, "formation_energy_eV_per_atom": -4.229, "structure_is_by_analogy": true}, {"formula": "Fr2PuF6", "space_group": "P-3m1", "share_of_atoms": 0.307, "formation_energy_eV_per_atom": -3.512, "structure_is_by_analogy": true}], "energy_above_that_mixture_meV_per_atom": -1}, "notes_on_the_results": {"notes": ["Through its 8 F, Pu shares edges with 3 Pu, and corners with 2 Pu. That count leaves out Fr.", "The relaxed crystal is itself among the listed phases, one built by analogy with a form of CsPu₂F₈.", "The magnetic order is undecided, since the lowest states are too close to rank with confidence.", "Occupations of the f shells' natural orbitals, out of 1 for each spin, with U = 1 eV on Pu: Pu, majority 0.99 × 4, 0.53, 0.09, 0.05 and minority 0.07, 0.04, 0.03 × 4, 0.02. These 5f orbitals are found without spin–orbit coupling, which would mix them, so the real states are combinations of them.", "The electrons with a U may settle in several states, and this is the lowest that a search found in this cell.", "The band gap is indirect, from a point near k = (0, 1, 0.29) to Γ. Both edges of the gap belong to the majority spin. The least direct gap within one spin lies at Γ. Here k is in the reciprocal axes of the conventional cell.", "Spin–orbit coupling changes the gap by at most a third, and on average narrows the direct gaps by under a third of the least one, so the bands are taken not to be inverted by it."]}, "run_times": {"relaxation_and_ground_state": ["r²SCAN+U single point, 4 runs (11 atoms, spin-polarised): from 21 s (36 k-points, light settings) to 85 s (60 k-points) on 4 vCPUs (Intel Xeon), summing to 3.1 min.", "r²SCAN+U single point, 22 runs (spin-polarised): from 20 s (11 atoms, 160 k-points, light settings) to 5.7 min (22 atoms, 384 k-points) on 16 vCPUs, summing to 25 min.", "r²SCAN+U single point (44 atoms, 192 k-points, spin-polarised): 57 min on 32 vCPUs (Intel Xeon).", "r²SCAN+U search for the lowest filling of the orbitals, 2 runs (11 atoms, 16 k-points, spin-polarised, light settings): 31 s to 4.0 min each on 4 vCPUs (Intel Xeon).", "r²SCAN+U relaxation (11 atoms, 224 k-points, spin-polarised, 6 steps): 3.4 min on 16 vCPUs (Intel Xeon).", "r²SCAN+U single point with band energies, 3 runs (11 atoms, spin-polarised): from 42 s (160 k-points, bands at 18 k-points) to 86 s (768 k-points, bands at 356 k-points) on 16 vCPUs (Intel Xeon), summing to 3.5 min.", "r²SCAN+U+SOC single point with band energies, 2 runs (11 atoms, 160 k-points): 3.8 min (bands at 18 k-points) and 8.7 min (with a search for the band edges over many further k-points) on 16 vCPUs (Intel Xeon).", "Together these used 43 vCPU-hours."]}}